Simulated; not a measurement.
{"formula": "Sr3Co4Sn4", "space_group": "I-43m", "property": "relaxed structure and formation energy", "method": {"name": "r²SCAN", "program": "dft", "known_error": "On magnetic metals in our tests, it missed measured formation enthalpies by 0.08 eV per atom and volumes by 2% on average. Its competing phases and elements may have used any of our builds. Put on one zero, their energies agreed within 0.13 meV per atom in nine of ten, but about one magnetic run in fifty ended in another state."}, "notes": ["A learned potential took the relaxation's first steps, and DFT finished it. No distortion of lower symmetry was looked for, except any that an order of spins or orbitals brings, so the crystal may be unstable against one.", "The values with spin–orbit coupling rest on a further run, with no atom moved and the spins started along c. All the others leave it out.", "The hull is built from a list of measured and predicted phases of these elements, in the same method. Most of those were relaxed by a learned potential and then loosely by DFT, which in a few left the potential's cell as it was.", "In our tests the cohesive energies of 22 transition metals missed by 0.4 eV per atom on average, and a compound carries its elements' errors in proportion.", "The states at the Fermi level are averaged over about 0.1 eV.", "Our list of phases has no other structure of this formula, so none was compared.", "r²SCAN puts the magnetic metals Cr, Fe and Co too low in energy beside many of their compounds, so one that has been made can seem unstable, most of all where that element is among its competing phases. In our tests, the formation energies of CoSb, Co₂P, Zr₂Co, HfCo₂, FeGe, FeSi and Cr₃Si lay about 0.1 to 0.2 eV per atom above measured ones, but those of Pt's alloys with Cr or Fe (CrPt₃, FePt, FePt₃ and Fe₃Pt) lay about as far below. r²SCAN puts grey tin, the reference for Sn, about 0.1 eV per atom too far below white tin, the metal (against the real difference in Mehl et al., arXiv:2010.07168). So a metal's formation energy can be about 0.1 eV too high for each Sn atom, as our fit to measured intermetallics also finds, with a wide scatter. That changes its energy above the hull only where elemental Sn is a competing phase.", "A non-collinear magnetic order, of which none was calculated, may be lower.", "r²SCAN can give a metal moments that are too large, or that the real one lacks, and can choose the wrong order."], "caution": "Some of these results are doubtful; see the notes after them.", "values": {"formation_energy_eV_per_atom": -0.244, "energy_above_hull_meV_per_atom": 210, "cohesive_energy_eV_per_atom": 3.64, "band_gap_eV": 0.0, "states_at_fermi_level_per_eV_per_atom": 0.47, "unenhanced_sommerfeld_coefficient_mJ_per_K2_per_mol_of_atoms": 1.1, "density_g_per_cm3": 6.35, "volume_Å3_per_atom": 23.16, "magnetic_order": "ferrimagnetic", "kind_of_order_is_decided_in_this_method": false, "net_moment_μB_per_formula_unit": 3.18, "formation_energy_with_spin_orbit_eV_per_atom": -0.245, "band_gap_with_spin_orbit_eV": 0.0, "states_at_fermi_level_with_spin_orbit_per_eV_per_atom": 0.47, "dimensions_of_bonding": 3, "is_polar": false, "nearest_neighbours_Å": {"Co–Co": 2.57, "Co–Sn": 2.6, "Sr–Sn": 3.29}, "neighbours": {"Sr": "8 Sn (4 at 3.29 and 4 at 3.76 Å), 4 Co at 3.34 Å and 4 Sr at 3.99 Å", "Co": "3 Co at 2.57 Å, 4 Sn (1 at 2.60 and 3 at 2.67 Å) and 3 Sr at 3.34 Å", "Sn": "4 Co (1 at 2.60 and 3 at 2.67 Å) and 6 Sr (3 at 3.29 and 3 at 3.76 Å)"}, "lowest_mixture_of_other_formulas": [{"formula": "SrSn", "space_group": "Cmcm", "share_of_atoms": 0.364, "formation_energy_eV_per_atom": -0.795, "structure_is_from": "the Materials Project"}, {"formula": "Co", "share_of_atoms": 0.364}, {"formula": "SrSn2", "space_group": "P6_3mc", "share_of_atoms": 0.273, "formation_energy_eV_per_atom": -0.604, "structure_is_by_analogy": true}], "energy_above_that_mixture_meV_per_atom": 210}, "structure": {"cell": {"a": 7.987}, "sites": [["Sr", "6b", 0, 0.5, 0.5], ["Co", "8c", 0.1138, 0.1138, 0.1138], ["Sn", "8c", 0.3016, 0.3016, 0.3016]], "relaxed_in": "r²SCAN", "before_relaxation": {"source": "a calculated one from the Alexandria database", "space_group": "I-43m", "cell": {"a": 7.894}, "sites": [["Sr", "6b", 0, 0.5, 0.5], ["Co", "8c", 0.1148, 0.1148, 0.1148], ["Sn", "8c", 0.3021, 0.3021, 0.3021]]}}, "notes_on_the_results": {"notes": ["The formation energy is relative to fcc Sr (ferromagnetic in r²SCAN, unlike the real metal; the moments lower that metal by about 8 meV per Sr atom), ferromagnetic fcc Co (lower in r²SCAN than its usual form) and grey Sn.", "The relaxed crystal is itself among the listed phases, one built by analogy with a form of Sr₃Ir₄Sn₄.", "The magnetic order is undecided, since the lowest states are too close to rank with confidence.", "In its magnetic order, a distortion strains the crystal by up to 1.9% and shifts atoms by up to 0.09 Å, which is averaged out in the structure that is given."]}, "run_times": {"relaxation_and_ground_state": ["The learned potential PET-OMat, first guess at the structure, which DFT may not use (11 atoms): 7 s on 4 vCPUs (Intel Xeon).", "r²SCAN single point, 6 runs (11 atoms): from 14 s (6×6×6 k-mesh, light settings) to 68 s (6×6×6 k-mesh, spin-polarised, light settings) on 4 vCPUs (Intel Xeon), summing to 3.6 min.", "r²SCAN single point, 8 runs (spin-polarised): from 9 s (11 atoms, 6×6×6 k-mesh, light settings) to 1.7 min (22 atoms, 245 k-points) on 16 vCPUs, summing to 5.3 min.", "r²SCAN relaxation, 5 runs (spin-polarised): from 13 s (11 atoms, 6×6×6 k-mesh, 5 steps) to 55 s (22 atoms, 96 k-points, 10 steps) on 16 vCPUs, summing to 3.0 min.", "r²SCAN single point with band energies (11 atoms, 8×8×8 k-mesh, bands at 116 k-points, spin-polarised): 71 s on 16 vCPUs (Intel Xeon).", "r²SCAN single point with density of states (11 atoms, 80 k-points, 640-point k-mesh for the density of states, spin-polarised): 42 s on 16 vCPUs (Intel Xeon).", "r²SCAN+SOC single point with density of states (11 atoms, 80 k-points, 640-point k-mesh for the density of states): 1.7 min on 16 vCPUs (AMD EPYC).", "Together these used 3.4 vCPU-hours."]}}